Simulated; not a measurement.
{"formula": "HfMoN2", "space_group": "Pnma", "property": "plasma frequency and Fermi velocity", "method": {"name": "r²SCAN", "program": "The DFT code and BoltzTraP2 26.3.1", "known_error": "In our tests on 28 metals, its plasma frequencies missed the measured ones by 13% in the median and were mostly too high, most of all in the magnets Fe and FeSn, at 1.7 and 2.6 times the measured."}, "notes": ["BoltzTraP2 interpolated the bands from 534 irreducible k-points. The sums over the Fermi surface are at 300 K, without spin–orbit coupling. The plasma frequency is Drude's, unscreened. All electrons are taken to have one mean free path λ, which isn't calculated. Correlations that make electrons heavier are left out."], "values": {"plasma_frequency_eV": 3.05, "rms_fermi_velocity_1e5_m_per_s": 3.82, "resistivity_times_mean_free_path_1e-16_ohm_m2": 23.3, "lowest_plasma_frequency_eV": 2.52, "highest_plasma_frequency_eV": 3.74, "resistivity_times_mean_free_path_along_best_axis_1e-16_ohm_m2": 17.2, "resistivity_times_mean_free_path_along_worst_axis_1e-16_ohm_m2": 31.8}, "structure": {"cell": {"a": 5.481, "b": 3.025, "c": 10.459}, "sites": [["Hf", "4c", 0.0896, 0.25, 0.1521], ["Mo", "4c", 0.4297, 0.25, 0.9059], ["N", "4c", 0.1575, 0.25, 0.7564], ["N", "4c", 0.2809, 0.25, 0.5026]], "relaxed_in": "r²SCAN", "starting_structure": "a calculated one from the Alexandria database"}, "ground_state": {"method": "r²SCAN", "program": "dft", "energy_above_hull_meV_per_atom": 15, "magnetic_order": "none"}, "notes_on_the_results": {"notes": ["The plasma frequency is 3.74 eV along b, 2.74 along a and 2.52 along c, with a root mean square of 3.05. On their own k-mesh, these sums have 0.26 states per eV and atom at the Fermi level.", "The resistivity times λ is 17.2 × 10⁻¹⁶ Ω m² along b, 25.5 along a and 31.8 along c, with a harmonic mean of 23.3."]}, "run_times": {"this_property": ["r²SCAN single point with band energies, 5 runs (16 atoms, 264 k-points): from 11 s (bands at 84 k-points) to 37 s (bands at 534 k-points) on 16 vCPUs (AMD EPYC), summing to 1.9 min.", "BoltzTraP2, band interpolation and Boltzmann transport, 3 runs (16 atoms, 6 bands): from 4 s (216 irreducible k-points) to 5 s (534 irreducible k-points) on 4 vCPUs (AMD EPYC), summing to 14 s.", "Together these used 32 vCPU-minutes."]}}